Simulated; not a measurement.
{"formula": "K3LiPb3O8", "space_group": "R-3m", "property": "relaxed structure and formation energy", "method": {"name": "r²SCAN", "program": "dft", "known_error": "On oxides and halides in our tests, it missed measured formation enthalpies by 0.07 eV per atom and volumes by 1% on average. Its competing phases and elements may have used any of our builds. Put on one zero, their energies agreed within 0.13 meV per atom in nine of ten, but about one magnetic run in fifty ended in another state."}, "notes": ["A learned potential took the relaxation's first steps, and DFT finished it. No distortion of lower symmetry was looked for, except any that an order of spins or orbitals brings, so the crystal may be unstable against one.", "The values with spin–orbit coupling rest on a further run, with no atom moved. All the others leave it out. In our tests on four compounds of Pb, formation energies lay 0.12 eV per atom below measured enthalpies on average without the coupling, and 0.03 below with it.", "The hull is built from a list of measured and predicted phases of these elements, in the same method. Most of those were relaxed by a learned potential and then loosely by DFT, which in a few left the potential's cell as it was.", "Without spin–orbit coupling, which lowers free atoms of Tl, Pb, Bi and Po, the cohesive energy is too high.", "A label such as O1 counts that element's sites, in the structure's order.", "The formation energy is relative to bcc K, bcc Li, fcc Pb and O₂ molecules.", "Our list of phases has no other structure of this formula, so none was compared.", "The gap in r²SCAN is typically 20 to 30% too narrow, by our tests."], "structure": {"cell": {"a": 6.62, "c": 18.562}, "sites": [["K", "9d", 0.5, 0, 0.5], ["Li", "3a", 0, 0, 0], ["Pb", "9e", 0.5, 0, 0], ["O", "6c", 0, 0, 0.266], ["O", "18h", 0.1617, 0.8383, 0.6076]], "relaxed_in": "r²SCAN", "before_relaxation": {"source": "a calculated one from the Alexandria database", "space_group": "R-3m", "cell": {"a": 6.721, "c": 18.82}, "sites": [["K", "9d", 0.5, 0, 0.5], ["Li", "3a", 0, 0, 0], ["Pb", "9e", 0.5, 0, 0], ["O", "6c", 0, 0, 0.2655], ["O", "18h", 0.162, 0.838, 0.6076]]}}, "values": {"formation_energy_eV_per_atom": -1.353, "energy_above_hull_meV_per_atom": 27, "cohesive_energy_eV_per_atom": 3.71, "band_gap_eV": 1.58, "gap_is_direct": true, "least_direct_gap_eV": 1.58, "density_g_per_cm3": 6.18, "volume_Å3_per_atom": 15.65, "magnetic_order": "none", "formation_energy_with_spin_orbit_eV_per_atom": -1.305, "band_gap_with_spin_orbit_eV": 1.59, "least_direct_gap_with_spin_orbit_eV": 1.59, "dimensions_of_bonding": 3, "is_polar": false, "nearest_neighbours_Å": {"Pb–O": 2.18, "Li–O": 2.25, "K–O": 2.66}, "neighbours": {"K": "6 O (2 at 2.66 and 4 at 2.78 Å)", "Li": "6 O at 2.25 Å [LiO₆ octahedron, angles 82 to 98°]", "Pb": "6 O (4 at 2.18 and 2 at 2.28 Å) [PbO₆ octahedron, angles 84 to 96°]", "O1": "3 Pb at 2.28 Å and 3 K at 2.66 Å", "O2": "2 Pb at 2.18 Å, 1 Li at 2.25 Å and 2 K at 2.78 Å"}, "shortest_distances_of_other_pairs_Å": {"K–K": 3.31, "Li–Pb": 3.31, "Pb–Pb": 3.31, "K–Li": 3.64, "K–Pb": 3.64}, "lowest_mixture_of_other_formulas": [{"formula": "K3LiPb2O6", "space_group": "C2/m", "share_of_atoms": 0.533, "formation_energy_eV_per_atom": -1.455, "structure_is_from": "Alexandria"}, {"formula": "K2Pb3O7", "space_group": "Pnma", "share_of_atoms": 0.4, "formation_energy_eV_per_atom": -1.245, "structure_is_by_analogy": true}, {"formula": "Li2PbO3", "space_group": "C2/c", "share_of_atoms": 0.067, "formation_energy_eV_per_atom": -1.583, "structure_is_from": "the Materials Project"}], "energy_above_that_mixture_meV_per_atom": 27}, "notes_on_the_results": {"notes": ["Through its 6 O, Li shares edges with 6 Pb. Through its 6 O, Pb shares edges with 2 Li and 4 Pb. That count leaves out K.", "The relaxed crystal is itself among the listed phases, one from Alexandria.", "No moments survive from a start with parallel spins.", "The band gap is direct, at Γ."]}, "run_times": {"relaxation_and_ground_state": ["The learned potential PET-MAD, first guess at the structure, which DFT may not use (15 atoms): 12 s on 4 vCPUs (AMD EPYC).", "r²SCAN single point, 3 runs (15 atoms): from 9 s (3×3×3 k-mesh) to 22 s (196 k-points) on 4 vCPUs (Intel Xeon), summing to 50 s.", "r²SCAN relaxation (15 atoms, 50 k-points, 5 steps): 15 s on 4 vCPUs (Intel Xeon).", "r²SCAN single point with band energies, 2 runs (15 atoms, 50 k-points): 12 s (bands at 3 k-points) and 17 s (bands at 48 k-points) on 4 vCPUs (Intel Xeon).", "r²SCAN+SOC single point with band energies (15 atoms, 3×3×3 k-mesh, bands at 9 k-points): 8 s on 16 vCPUs (Intel Xeon).", "Together these used 9.2 vCPU-minutes."]}}